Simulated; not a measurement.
{"formula": "CaTiF5", "space_group": "P2_1/c", "property": "band gap", "method": {"name": "HSE06, without phonons or spin–orbit coupling", "program": "dft", "known_error": "In our tests on 44 magnetic insulators of 3d metals, HSE06 missed the measured gap, mostly an edge of absorption, by 0.7 eV on average, and was usually too wide."}, "notes": ["The least direct gap is taken within one spin.", "HSE06's band edges were sought on its k-mesh, at points where the ground state's bands lie at or near their edges, and where its own levels pointed to a narrower gap. So a place that symmetry doesn't fix is usually taken from those bands, and is only rough.", "Excitations within a partly filled d shell can absorb light far below this gap.", "Coordinates of k are in the reciprocal axes of the conventional cell.", "The remaining notes are on the crystal's structure and ground state.", "r²SCAN+U can choose the wrong magnetic order, or give one to a crystal that really has none.", "A U can give moments to a compound with one d electron that really has none, as it does the metal SrVO₃, and VO₂, whose ions really pair."], "caution": "The crystal's structure or ground state is in some doubt; see the notes after the results.", "structure": {"cell": {"a": 5.611, "b": 10.139, "c": 7.669, "beta": 109.6}, "sites": [["Ca", "4e", 0.0307, 0.0197, 0.2563], ["Ti", "4e", 0.395, 0.2464, 0.6005], ["F", "4e", 0.1069, 0.1174, 0.558], ["F", "4e", 0.1416, 0.1128, 0.0008], ["F", "4e", 0.3149, 0.6401, 0.3542], ["F", "4e", 0.3421, 0.1933, 0.3361], ["F", "4e", 0.3749, 0.6043, 0.8068]], "relaxed_in": "r²SCAN+U (U = 1.4 eV on Ti)", "starting_structure": "a calculated one from the Alexandria database"}, "values": {"band_gap_eV": 3.29, "gap_type": "indirect, but nearly direct", "valence_top_at": "zone-boundary point k = (0.5, 0, 0)", "conduction_bottom_at": "near k = (0, 0, 0.33)", "least_direct_gap_eV": 3.31, "least_direct_gap_at": "near k = (0, 0.11, 0.22)", "sizes_of_the_largest_moments_within_atomic_spheres_μB": {"Ti": 0.7}}, "ground_state": {"method": "r²SCAN+U", "program": "dft", "energy_above_hull_meV_per_atom": 14, "band_gap_eV": 1.97, "magnetic_order": "ferromagnetic", "kind_of_order_is_decided_in_this_method": false}, "notes_on_the_results": {"notes": ["Both edges belong to the majority spin.", "The remaining notes are on the crystal's structure and ground state.", "Another structure of this formula, a measured one (COD 1545629) in space group C2/c, lies 14 meV per atom below the crystal.", "The magnetic order is undecided, since the lowest states are too close to rank with confidence."]}, "run_times": {"this_property": ["HSE06 single point with band energies (28 atoms, 24 k-points, bands at 7 k-points, spin-polarised): 2.2 min on 16 vCPUs (Intel Xeon)."]}}